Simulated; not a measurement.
{"formula": "Cs2BaPbF6", "space_group": "Fm-3m", "property": "band gap", "method": {"name": "HSE06, without phonons or spin–orbit coupling, but for the values that name the coupling", "program": "dft", "known_error": "In our tests on ten halides of Tl or Pb, HSE06 without spin–orbit coupling missed the measured gap by 0.3 eV on average, either way."}, "notes": ["HSE06's band edges were sought on its k-mesh, at points where the ground state's bands lie at or near their edges, and where its own levels pointed to a narrower gap. So a place that symmetry doesn't fix is usually taken from those bands, and is only rough.", "The change that spin–orbit coupling makes to the gap is from HSE06 made self-consistent with it.", "In our tests on five halides of Tl or Pb, HSE06's gap with the coupling was 0.4 to 1.0 eV narrower than the measured one.", "Coordinates of k are in the reciprocal axes of the conventional cell."], "structure": {"cell": {"a": 9.891}, "sites": [["Cs", "8c", 0.25, 0.25, 0.25], ["Ba", "4a", 0, 0, 0], ["Pb", "4b", 0.5, 0.5, 0.5], ["F", "24e", 0.2555, 0, 0]], "relaxed_in": "r²SCAN", "starting_structure": "a calculated one from the Alexandria database"}, "values": {"band_gap_eV": 5.77, "gap_type": "indirect", "valence_top_at": "L", "conduction_bottom_at": "near k = (0.44, 0, 0)", "least_direct_gap_eV": 6.09, "least_direct_gap_at": "near k = (0.33, 0.33, 0.33)", "band_gap_with_spin_orbit_eV": 5.48, "least_direct_gap_with_spin_orbit_eV": 5.54}, "ground_state": {"method": "r²SCAN", "program": "dft", "energy_above_hull_meV_per_atom": 56, "band_gap_eV": 4.97, "band_gap_with_spin_orbit_eV": 4.64, "magnetic_order": "none"}, "run_times": {"this_property": ["HSE06 single point with band energies, 2 runs (10 atoms): 8 s (16 k-points, bands at 3 k-points) and 17 s (3×3×3 k-mesh, bands at 5 k-points) on 16 vCPUs (Intel Xeon).", "HSE06+SOC single point with band energies (10 atoms, 16 k-points, bands at 3 k-points): 51 s on 16 vCPUs (Intel Xeon).", "Together these used 20 vCPU-minutes."]}}